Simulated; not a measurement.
{"formula": "FeNbO4", "space_group": "I-4m2", "property": "electric field gradients and quadrupole couplings", "method": {"name": "r²SCAN+U (U = 2.5 eV on Fe)", "program": "dft", "known_error": "In our tests on 74 crystals, none a known magnet or with a U, 83 quadrupole couplings lay typically 10% from the measured ones, but small ones can be far off, and in four salts with nearly degenerate d orbitals Fe's Mössbauer splittings were mostly 1.6 to 3 times too large."}, "notes": ["The gradients are for atoms at rest. Vzz is the tensor's principal value of largest size. A coupling is the size of eQVzz/h, for the isotope's tabulated quadrupole moment Q (Stone, IAEA, INDC(NDS)-0833, 2021). A site's number counts its element's sites in the structure's order.", "The gradients are those of the magnetic state, whose order, uneven filling of the orbitals or slight distortion can give a site a gradient or an asymmetry that the structure's symmetry forbids. Where it makes a site's atoms differ, the largest is given. An NQR line leaves out the hyperfine field of that order, which would split it.", "The remaining notes are on the crystal's structure and ground state.", "In our tests on oxides, the gap in r²SCAN with a U missed measured ones by 0.5 eV on average, and was about as often too wide as too narrow.", "r²SCAN+U can choose the wrong magnetic order, or give one to a crystal that really has none."], "caution": "Some of these results are doubtful; see the notes after them.", "structure": {"cell": {"a": 3.867, "c": 9.918}, "sites": [["Fe", "2a", 0, 0, 0], ["Nb", "2c", 0, 0.5, 0.25], ["O", "4e", 0, 0, 0.2121], ["O", "4f", 0, 0.5, 0.0494]], "relaxed_in": "r²SCAN+U (U = 2.5 eV on Fe)", "starting_structure": "a calculated one from the Materials Project"}, "values": {"sites": {"Fe": {"Vzz_1e21_V_per_m2": 4.46, "asymmetry": 0.0}, "Nb": {"Vzz_1e21_V_per_m2": -4.62, "asymmetry": 0.0, "Vzz_axis": "along c (towards a neighbouring O)", "isotope": "93Nb", "quadrupole_coupling_size_MHz": 35.8, "highest_NQR_line_MHz": 5.96}, "O1": {"Vzz_1e21_V_per_m2": 1.88, "asymmetry": 0.93, "isotope": "17O", "quadrupole_coupling_size_MHz": 1.17, "highest_NQR_line_MHz": 0.312}, "O2": {"Vzz_1e21_V_per_m2": 3.4, "asymmetry": 0.21, "isotope": "17O", "quadrupole_coupling_size_MHz": 2.1, "highest_NQR_line_MHz": 0.626}}}, "ground_state": {"method": "r²SCAN+U", "program": "dft", "energy_above_hull_meV_per_atom": 43, "magnetic_order": "antiferromagnetic"}, "notes_on_the_results": {"notes": ["By Löwdin's projections, Nb's d orbitals hold 2.99 electrons, and dxy + dx²−y² − (dxz + dyz)/2 − dz² is −0.04, with z along the axis of Vzz. These counts move charge from anions to cations, so they compare only between sites with like neighbours, and to about 0.03 electron. A positive imbalance makes Vzz more positive, but uneven p orbitals, which aren't counted, often outweigh it.", "Where the asymmetry is near 1, Vzz's sign and axis say little.", "The remaining notes are on the crystal's structure and ground state.", "The crystal lies 43 meV per atom above another structure of this formula, a measured one (COD 2002235) in space group P2/c."]}, "run_times": {"this_property": ["r²SCAN+U single point with electric field gradients (12 atoms, 300 k-points, spin-polarised): 13 s on 16 vCPUs (Intel Xeon).", "r²SCAN+U single point (12 atoms, 300 k-points, spin-polarised): 8 s on 16 vCPUs (AMD EPYC).", "Together these used 5.6 vCPU-minutes."]}}